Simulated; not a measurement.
{"formula": "LiAlSi2O6", "space_group": "C2/c", "property": "the elastic constants, and the bulk, shear and Young's moduli", "method": {"name": "small strains, starting from the crystal as relaxed in r²SCAN+D4", "program": "our DFT code", "run_in": "r²SCAN+D4", "as_run": ["Our DFT code strained the relaxed crystal, in r²SCAN+D4."], "in_general": "The cell is strained slightly along each independent direction, its atoms are relaxed, and the elastic constants are read from the stresses, in the ground state's own method and magnetic order. The moduli are Hill's means for a dense polycrystal at 0 K. They say how a perfect crystal gives at first, and nothing of when it yields or breaks. Our DFT code, VASP or ABINIT gives the forces and stresses, and our own scripts fit the constants to them. Outside our DFT code they also relax the atoms, and they correct VASP's stress for its cutoff."}, "notes": ["Our DFT code strained the relaxed crystal, in r²SCAN+D4."], "structure": {"cell": {"a": 9.467, "b": 8.362, "c": 5.209, "beta": 110.37}, "sites": [["Li", "4e", 0, 0.2279, 0.25], ["Al", "4e", 0, 0.5923, 0.25], ["Si", "8f", 0.206, 0.0939, 0.7414], ["O", "8f", 0.1093, 0.4167, 0.142], ["O", "8f", 0.1351, 0.2681, 0.6997], ["O", "8f", 0.1435, 0.016, 0.436]], "relaxed_in": "r²SCAN+D4", "starting_structure": "a measured one from the Crystallography Open Database"}, "values": {"bulk_modulus_in_GPa": 150, "shear_modulus_in_GPa": 87, "Young's_modulus_in_GPa": 218}, "notes_on_the_results": {"notes": ["Elastic constants in GPa (atoms relaxed under strains of about 1%, x along a and y in the plane of a and b): C₁₁ = 234, C₁₂ = 99.6, C₁₃ = 108, C₂₂ = 234, C₂₃ = 93.0, C₃₃ = 291, C₄₄ = 105, C₅₅ = 105, C₆₆ = 86.3, C₁₅ = 34.2, C₂₅ = 1.6, C₃₅ = −15.3, C₄₆ = 1.5.", "A polycrystal, by Hill's mean: bulk modulus 150 GPa, shear modulus 86.8 GPa, Young's modulus 218 GPa, Poisson's ratio 0.26.", "A scan of these strained cells with the program dftd4 found no sharp step in D4."]}, "run_times": {"this_calculation": ["Our DFT code, r²SCAN+D4 relaxation in a fixed cell for the elastic constants, 9 runs (20 atoms, 96 k-points): from 25 s (4 steps) to 84 s (8 steps) on 16 vCPUs, summing to 8.0 min.", "dftd4, D4 dispersion coefficients under strain (20 atoms): 2 s on 4 vCPUs (Intel Xeon).", "Together these used 2.1 vCPU-hours."]}}